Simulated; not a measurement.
{"formula": "Mg2OsH6", "space_group": "Fm-3m", "property": "Bader charges", "method": {"name": "r²SCAN, with Bader's analysis of the density", "program": "our DFT code", "known_error": "In our tests on over 100 crystals, our DFT code's and VASP's mean charges of an element differed by 0.01 e in the median, and by about 0.3 e at most, in perchlorates, where our DFT code's match a calculation with all the electrons."}, "notes": ["A Bader charge is not an oxidation state: in a salt it's usually smaller, and in an alloy it also counts how the atoms share the space.", "Our own script averages the atoms' charges, and gives any maximum of the density on a bond between two like atoms of a non-metal or metalloid to those atoms.", "The values leave out spin–orbit coupling.", "The remaining notes are on the crystal's structure and ground state.", "The gap in r²SCAN is typically 20 to 30% too narrow, by our tests.", "With spin–orbit coupling a gap in r²SCAN is usually too narrow, so it needn't be nearer the real one than the gap without."], "structure": {"cell": {"a": 6.644}, "sites": [["Mg", "8c", 0.25, 0.25, 0.25], ["Os", "4a", 0, 0, 0], ["H", "24e", 0.2534, 0, 0]], "relaxed_in": "r²SCAN", "starting_structure": "a calculated one from the Materials Project"}, "values": {"mean_charges_e": {"Mg": 1.7, "Os": -0.49, "H": -0.49}, "mean_basin_volumes_Å3": {"Mg": 5.6, "Os": 20.3, "H": 7.0}}, "ground_state": {"method": "r²SCAN", "program": "our DFT code", "energy_above_hull_meV_per_atom": 0, "magnetic_order": "none"}, "run_times": {"this_property": ["Our DFT code, r²SCAN single point with Bader charges (9 atoms, 8×8×8 k-mesh): 5 s on 4 vCPUs (AMD EPYC)."]}}